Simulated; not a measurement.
{"formula": "Rb2Ti(PO4)2", "space_group": "P-3", "property": "band gap", "method": {"name": "HSE06, without phonons or spin–orbit coupling, but for the values that name the coupling", "program": "dft"}, "structure": {"cell": {"a": 5.114, "c": 9.168}, "sites": [["Rb", "2d", "1/3", "2/3", 0.3479], ["Ti", "1a", 0, 0, 0], ["P", "2d", "1/3", "2/3", 0.8222], ["O", "2d", "1/3", "2/3", 0.6568], ["O", "6g", 0.0988, 0.3496, 0.8782]], "relaxed_in": "r²SCAN", "starting_structure": "a calculated one, made by putting other elements into a structure from the Materials Project or the Crystallography Open Database and relaxing it with the learned potential PET-OMat"}, "values": {"band_gap_eV": 4.54, "gap_type": "indirect, but nearly direct", "valence_top_at": "A", "conduction_bottom_at": "Γ", "least_direct_gap_eV": 4.55, "least_direct_gap_at": "A", "band_gap_with_spin_orbit_eV": 4.53}, "ground_state": {"method": "r²SCAN", "program": "dft", "energy_above_hull_meV_per_atom": 1, "band_gap_eV": 3.28, "magnetic_order": "none"}, "notes_on_the_results": {"notes": ["The gap with spin–orbit coupling is HSE06's, less the 0.01 eV that the coupling takes from the gap in r²SCAN on this structure."], "on_the_method": {"known_error": "In our tests on 35 oxides of early transition metals to which it gave over 4 eV, HSE06's gap was always wider than the measured one, mostly an edge of absorption, by 1.0 eV on average."}}, "run_times": {"this_property": ["HSE06 single point with band energies (13 atoms, 32 k-points, bands at 1 k-point): 33 s on 16 vCPUs (Intel Xeon).", "r²SCAN+SOC single point with band energies (13 atoms, 48 k-points, with a search for the band edges over many further k-points): 11 s on 16 vCPUs (Intel Xeon).", "Together these used 12 vCPU-minutes.", "Of these, the runs added for a study of the band edges with spin–orbit coupling (methods run: r²SCAN+SOC) used 2.9 vCPU-minutes.", "A calculation may also rest on runs that weren't added for it."]}}